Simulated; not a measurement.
{"formula": "C32H30N6O6V2", "space_group": "P-1", "property": "orbital make-up of the electronic states", "method": {"name": "r²SCAN+rVV10, with Löwdin's projections of the states", "program": "our DFT code", "known_error": "In our tests on 61 crystals, our DFT code and VASP agreed within 0.05 eV on a centre and 1 point on a share nine times in ten, but another choice of orbitals often changes a share by 10 to 60% of itself, and typically moves a centre by 0.1 eV, or by 0.3 for an early metal's d and 0.7 for a metal's p."}, "notes": ["Our DFT code projects the states on free atoms' orbitals, made orthogonal by Löwdin's method, and our own script averages over energy, so counts and shares are approximate.", "A shell's centre is the mean energy of the middle 80% of its filled states, over all its element's atoms, and its marks are the means around their 10% and 90% points. Its count includes its share of the bonds, so a formally empty shell has one too.", "Energies are from the valence-band top, and states are counted down to −12 eV. A shell may have gaps between its marks, so its centre is a mean and needn't be a level. Weight in a distant band can pull a mark far out, and the centre too.", "The shares of the highest filled and the lowest empty state are means over any states that are degenerate with them. Those within 0.3 eV can differ, since a flatter band nearby can outweigh that state.", "The rest of the states lies in shells that aren't named, such as most elements' outer s, or in no orbital, as between the atoms. Most metals' empty p shells aren't projected on, so their neighbours' counts and shares take in part of that weight.", "The remaining notes are on the crystal's structure and ground state.", "In a crystal of molecules, the gap in r²SCAN+rVV10 was typically 35 to 45% narrower than by G₀W₀ in our tests."], "caution": "Some of these results are doubtful; see the notes after them.", "structure": {"cell": {"a": 6.494, "b": 9.997, "c": 11.687, "alpha": 98.42, "beta": 101.59, "gamma": 101.95}, "sites": [["N", "2i", 0.1273, 0.2505, 0.0686], ["N", "2i", 0.2397, 0.1077, 0.2458], ["N", "2i", 0.2803, 0.3884, 0.2994], ["H", "2i", 0.0411, 0.6106, 0.9898], ["H", "2i", 0.0141, 0.9183, 0.2069], ["H", "2i", 0.1764, 0.8142, 0.4433], ["H", "2i", 0.1432, 0.551, 0.2692], ["H", "2i", 0.1735, 0.344, 0.5654], ["H", "2i", 0.1966, 0.4605, 0.8723], ["H", "2i", 0.1795, 0.9817, 0.0773], ["H", "2i", 0.2003, 0.6001, 0.5818], ["H", "2i", 0.273, 0.9138, 0.2895], ["H", "2i", 0.3992, 0.175, 0.425], ["H", "2i", 0.423, 0.8384, 0.67], ["H", "2i", 0.4594, 0.0517, 0.1439], ["H", "2i", 0.4374, 0.8287, 0.0083], ["H", "2i", 0.5077, 0.3512, 0.8659], ["H", "2i", 0.4931, 0.7341, 0.3564], ["V", "2i", 0.037, 0.7805, 0.7906], ["C", "2i", 0.0248, 0.8995, 0.5727], ["C", "2i", 0.0753, 0.9933, 0.3943], ["C", "2i", 0.0936, 0.3441, 1], ["C", "2i", 0.0986, 0.897, 0.4677], ["C", "2i", 0.1504, 0.9754, 0.2808], ["C", "2i", 0.2242, 0.3813, 0.9241], ["C", "2i", 0.2889, 0.1878, 0.062], ["C", "2i", 0.2941, 0.5247, 0.305], ["C", "2i", 0.2995, 0.0745, 0.1314], ["C", "2i", 0.3269, 0.4193, 0.604], ["C", "2i", 0.3411, 0.5604, 0.611], ["C", "2i", 0.398, 0.3203, 0.9212], ["C", "2i", 0.43, 0.2216, 0.9899], ["C", "2i", 0.4283, 0.1932, 0.3387], ["C", "2i", 0.4582, 0.3463, 0.3406], ["C", "2i", 0.4871, 0.6244, 0.3533], ["O", "2i", 0.0467, 0.7976, 0.6327], ["O", "2i", 0.1561, 0.6549, 0.8126], ["O", "2i", 0.1993, 0.9266, 0.8688]], "relaxed_in": "r²SCAN+rVV10", "starting_structure": "a measured one from the Crystallography Open Database"}, "values": {"filled_shells": {"N 2p": {"electrons_per_atom": 3.4, "centre_eV": -5.27, "lower_mark_eV": -9.9, "upper_mark_eV": -2.1}, "H 1s": {"electrons_per_atom": 0.7, "centre_eV": -6.43, "lower_mark_eV": -10.1, "upper_mark_eV": -3.5}, "V 3d": {"electrons_per_atom": 3.0, "centre_eV": -3.51, "lower_mark_eV": -5.8, "upper_mark_eV": -2.4}, "C 2p": {"electrons_per_atom": 2.7, "centre_eV": -5.75, "lower_mark_eV": -9.7, "upper_mark_eV": -2.1}, "O 2p": {"electrons_per_atom": 4.7, "centre_eV": -3.01, "lower_mark_eV": -6.2, "upper_mark_eV": -1.3}}, "shares_within_0.3_eV_of_the_valence_band_top_percent": {"C 2p": 57, "O 2p": 36, "V 3d": 2, "N 2p": 2, "H 1s": 1, "the rest": 2}, "shares_within_0.3_eV_of_the_conduction_band_bottom_percent": {"C 2p": 46, "V 3d": 24, "N 2p": 13, "O 2p": 10, "H 1s": 2, "the rest": 4}, "shares_of_the_highest_filled_state_percent": {"C 2p": 57, "O 2p": 36, "V 3d": 2, "N 2p": 2, "H 1s": 1, "the rest": 2}, "shares_of_the_lowest_empty_state_percent": {"C 2p": 51, "V 3d": 19, "N 2p": 14, "O 2p": 8, "H 1s": 2, "the rest": 5}}, "ground_state": {"method": "r²SCAN+rVV10", "program": "our DFT code", "energy_above_hull_meV_per_atom": 196, "magnetic_order": "none"}, "notes_on_the_results": {"notes": ["What a shell has below the lowest energy that is counted, as in the 2s bands of N, O and F, is left out, so its count can be short. That limit may run through a band here, so the marks and centres of H 1s may depend on it."]}, "run_times": {"this_property": ["Our DFT code, r²SCAN+rVV10 single point with density of states (76 atoms, 36 k-points, 270-point k-mesh for the density of states): 6.9 min on 16 vCPUs (Intel Xeon)."]}}